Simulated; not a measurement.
{"formula": "Ni3Pt", "space_group": "Pmm2", "property": "magnetic ground state among collinear orders", "method": {"name": "r²SCAN", "program": "dft", "known_error": "On metals of V to Ni other than oxides and halides in our tests, it told rightly whether a magnet has a net moment or is an antiferromagnet in 82 of 96, made strong magnets' net moments 14% too large on average, and gave moments to 13 of 22 that have no magnetic order. Its competing phases and elements may have used any of our builds. Put on one zero, their energies agreed within 0.13 meV per atom in nine of ten, but about one magnetic run in fifty ended in another state."}, "notes": ["The moments are spins alone, and a site's is that within a sphere whose radius is about 0.4 of its atom's shortest bond.", "A label such as Ni1 counts that element's sites, in the structure's order.", "The values with spin–orbit coupling rest on a further run, with no atom moved and the spins started along c. All the others leave it out.", "Moments that are too large can reverse the polarisation's sign, as they do in iron.", "In our tests r²SCAN made most magnetic metals' net moments too large, a few by over half. A weak moment can be several times too large, and even a large one may not be real."], "caution": "Some of these results are doubtful; see the notes after them.", "values": {"magnetic_order": "ferromagnetic", "kind_of_order_is_decided_in_this_method": true, "net_moment_μB_per_formula_unit": 2.7, "magnetisation_T": 0.66, "site_moments_μB": {"Ni1": 0.89, "Ni2": 0.78, "Ni3": 0.88, "Pt": 0.36}, "spin_polarisation_at_fermi_level_percent": -73, "with_spin_orbit": {"sizes_of_spin_moments_μB": {"Ni": {"from": 0.76, "to": 0.87}, "Pt": 0.35}, "net_spin_moment_μB_per_formula_unit": 2.64}, "without_it_on_the_same_k_points": {"sizes_of_spin_moments_μB": {"Ni": {"from": 0.78, "to": 0.89}, "Pt": 0.36}, "net_spin_moment_μB_per_formula_unit": 2.69}, "list_of_orders": [{"order": "parallel spins", "energy_meV_per_magnetic_atom": 0}, {"order": "spins opposed in none of the Ni1–Ni3 pairs at 2.51 Å, half of the Ni1–Ni2 pairs at 2.55 Å and none of the Ni1–Ni3 pairs at 2.59 Å (0.1 μB on Pt)", "energy_meV_per_magnetic_atom": 53}, {"order": "spins opposed in none of the Ni1–Ni3 pairs at 2.51 Å, none of the Ni1–Ni2 pairs at 2.55 Å and all of the Ni1–Ni3 pairs at 2.59 Å (no moment on Pt)", "energy_meV_per_magnetic_atom": 58}, {"order": "spins opposed in all of the Ni1–Ni3 pairs at 2.51 Å, all of the Ni1–Ni2 pairs at 2.55 Å and none of the Ni1–Ni3 pairs at 2.59 Å (0.2 μB on Pt)", "energy_meV_per_magnetic_atom": 59}]}, "measured": ["Measured on Ni0.75Pt0.25 (alloy): saturation moment per atom 0.44 μB."], "structure": {"cell": {"a": 2.632, "b": 4.171, "c": 4.373}, "sites": [["Ni", "1a", 0, 0, 0], ["Ni", "1b", 0, 0.5, 0.3382], ["Ni", "1c", 0.5, 0, 0.49], ["Pt", "1d", 0.5, 0.5, 0.8375]], "relaxed_in": "r²SCAN", "starting_structure": "a calculated one from the Alexandria database"}, "ground_state": {"method": "r²SCAN", "program": "dft", "energy_above_hull_meV_per_atom": 81}, "notes_on_the_results": {"notes": ["By their coarse meshes of k-points, the list's energies can be several meV off.", "The polarisation is averaged over about 0.1 eV, and is negative since it favours the minority spin.", "The crystal lies 81 meV per atom above another structure of this formula, one from the Materials Project in space group Pm-3m.", "This is the lowest state found from 33 collinear starts. The list's distances and energies, per Ni, are from rougher runs with fewer k-points, on the structure relaxed from parallel spins. With the two compared states relaxed and with the full k-points, the best other state lies 51 meV per Ni higher. The list leaves out further states, from +68 up."]}}